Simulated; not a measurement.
{"formula": "Eu3NbO6", "space_group": "P2_1/c", "property": "Bader charges", "method": {"name": "r²SCAN, with Bader's analysis of the density", "program": "our DFT code", "known_error": "In our tests on over 100 crystals, our DFT code's and VASP's mean charges of an element differed by 0.01 e in the median, and by about 0.3 e at most, in perchlorates, where our DFT code's match a calculation with all the electrons."}, "notes": ["A Bader charge is not an oxidation state: in a salt it's usually smaller, and in an alloy it also counts how the atoms share the space.", "Our own script averages the atoms' charges, and gives any maximum of the density on a bond between two like atoms of a non-metal or metalloid to those atoms.", "The remaining notes are on the crystal's structure and ground state.", "r²SCAN can make the volume of a compound of divalent Eu 5% too small.", "r²SCAN puts europium's filled 4f states too high, so the real gap may be much wider than r²SCAN's.", "r²SCAN can choose the wrong magnetic order, or give one to a crystal that really has none."], "caution": "The crystal's structure or ground state is in some doubt; see the notes after the results.", "values": {"mean_charges_e": {"Eu": 1.77, "Nb": 2.83, "O": -1.36}, "mean_basin_volumes_Å3": {"Eu": 16.7, "Nb": 9.0, "O": 14.0}}, "structure": {"cell": {"a": 5.75, "b": 6.009, "c": 10.078, "beta": 124.76}, "sites": [["Eu", "2a", 0, 0, 0], ["Eu", "4e", 0.2633, 0.0567, 0.7456], ["Nb", "2d", 0.5, 0, 0.5], ["O", "4e", 0.1573, 0.0508, 0.274], ["O", "4e", 0.2732, 0.6786, 0.0546], ["O", "4e", 0.3983, 0.2233, 0.07]], "relaxed_in": "r²SCAN", "starting_structure": "a calculated one from the Materials Project"}, "ground_state": {"method": "r²SCAN", "program": "our DFT code", "energy_above_hull_meV_per_atom": 0, "magnetic_order": "ferromagnetic", "kind_of_order_is_decided_in_this_method": false}, "notes_on_the_results": {"notes": ["The remaining notes are on the crystal's structure and ground state.", "Its Eu has a moment of about 6 μB, which marks it as trivalent, or nearly so. The real trivalent ion has no moment in its ground state, since its orbital moment, which is left out here, cancels its spin. r²SCAN also puts its one empty majority-spin 4f level at or just above the Fermi level, which closes any real gap or makes it far too narrow.", "The magnetic order is undecided, since the lowest states are too close to rank with confidence."]}, "run_times": {"this_property": ["Our DFT code, r²SCAN single point with Bader charges (20 atoms, 300 k-points, spin-polarised): 3.5 min on 16 vCPUs (AMD EPYC)."]}}